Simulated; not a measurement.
{"formula": "HfCoRu2B", "space_group": "P4/mmm", "property": "optical response and colour of a metal", "method": {"name": "r²SCAN", "program": "dft", "known_error": "In our tests on 21 metals, its reflectance near 633 nm missed the measured one by 4 percentage points in the median, but by 19 to 28 in copper, TiN and AuAl₂, and in an earlier test by 38 in VN."}, "notes": ["The spectrum is that of independent particles, without local fields or spin–orbit coupling. The free electrons' damping isn't calculated, but taken as 0.1 eV. The transitions between bands are smeared by 0.1 eV, and their lifetimes, which would smooth peaks and dips, are left out.", "A reflectance is a flat surface's at normal incidence, and the colour is that of its mirror reflection in daylight. They and ε are means over polarisations. The film is free-standing and has that mean ε, and the sunlight is AM1.5G. The sphere is far smaller than the wavelength, and a value for a range is a mean over photon energy.", "These are the figures of the magnetic order that is given, and can change much with that order. The plasma energy and colour can be far off if the moments are false.", "The lowest plasmon is taken as the first energy at which ε₁ rises through zero with an ε₂ under 2, or under 5 if that zero is sharp. The strongest peak of energy loss can lie far higher. Over 8 eV ε₁ often grazes zero, so the plasmon can be many eV wide, and another zero could have counted. Its energy hasn't been tested against measurement.", "The remaining notes are on the crystal's structure and ground state.", "r²SCAN puts the magnetic metals Cr, Fe and Co too low in energy beside many of their compounds, so one that has been made can seem unstable, most of all where that element is among its competing phases."], "caution": "The crystal's structure or ground state is in some doubt; see the notes after the results.", "structure": {"cell": {"a": 4.114, "c": 3.846}, "sites": [["Hf", "1a", 0, 0, 0], ["Co", "1c", 0.5, 0.5, 0], ["Ru", "2e", 0, 0.5, 0.5], ["B", "1d", 0.5, 0.5, 0.5]], "relaxed_in": "r²SCAN", "starting_structure": "a calculated one from the Alexandria database"}, "values": {"unscreened_plasma_energy_of_free_electrons_eV": 3.13, "polarisation_of_plasmon_and_onset": "none, as they are those of the mean ε", "lowest_plasmon_eV": 13.85, "interband_onset_eV": null, "reflectance_percent": {"450 nm": 51, "550 nm": 48, "633 nm": 47, "650 nm": 47}, "permittivity_at_633_nm": {"ε1": 15, "ε2": 18}, "interband_ε2": {"0.5 eV": 28, "0.75 eV": 28, "1 eV": 18, "1.25 eV": 17, "1.5 eV": 17, "2 eV": 18, "3 eV": 23, "5 eV": 12}, "colour_CIELAB": {"L*": 75, "a*": 0, "b*": -4, "C*": 4}, "sunlight_absorbed_by_an_opaque_piece_percent": 51, "daylight_through_a_10_nm_film_percent": 21, "width_of_hyperbolic_range_eV": 0.0, "absorption_of_a_small_sphere_in_water_um2_per_um3": {"400 to 700 nm": 7.5, "700 to 1350 nm": 4.4}, "mean_interband_ε2_from_800_to_2500_nm": 21}, "ground_state": {"method": "r²SCAN", "program": "dft", "energy_above_hull_meV_per_atom": 55, "magnetic_order": "antiferromagnetic"}, "notes_on_the_results": {"notes": ["The free electrons' plasma energy is 3.13 eV (3.1 across c and 3.2 along c). The mean ε₁ first rises through zero at 0.59 eV, but with an ε₂ of 32 that is too damped to count as a plasmon. The lowest zero that is sharp, or has little loss, is the plasmon at 13.85 eV.", "Up to 8 eV, the mean ε₂ of the transitions between bands has a local peak of 24 at 3.4 eV. It is already over 1 at 0.3 eV, the lowest energy that is looked at, so no onset is given. A clear window, in which it stays under 1 just above the plasmon, is looked for only where the plasmon lies under 5 eV.", "At 633 nm, depending on the polarisation, it reflects 45% across c and 50% along c, a contrast of 5 points.", "The absorption of a small sphere of it in water has no strong, clear peak between 0.5 and 5 eV, but rises to 45 μm² per μm³ by 5 eV. The sphere's plasmon needs ε₁ near −3.5 and a small ε₂.", "From 3.82 eV to 4.33 eV, ε₁ is negative for one polarisation and positive for another, and that is the widest of several such stretches. But to count as hyperbolic it has to be larger in size than ε₂ in both, and no such range is 0.05 eV wide. Within that stretch it comes nearest at 3.96 eV, where ε is 1.3 + 17i across c and −1.3 + 16i along c.", "The remaining notes are on the crystal's structure and ground state.", "Only some starts reach its moments, and DFT often gives such a metal moments that the real one lacks, so this one's may not be real."]}, "run_times": {"this_property": ["r²SCAN single point with independent-particle optics (10 atoms, 648 k-points, 324-point k-mesh for the optics, 162 bands, k·p interpolation between the k-points, spin-polarised): 2.8 min on 4 vCPUs (AMD EPYC)."]}}